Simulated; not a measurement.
{"formula": "Ti2TaNb", "space_group": "P4/mmm", "property": "Bader charges", "method": {"name": "r²SCAN, with Bader's analysis of the density", "program": "our DFT code", "known_error": "In our tests on over 100 crystals, our DFT code's and VASP's mean charges of an element differed by 0.01 e in the median, and by about 0.3 e at most, in perchlorates, where our DFT code's match a calculation with all the electrons."}, "notes": ["A Bader charge is not an oxidation state: in a salt it's usually smaller, and in an alloy it also counts how the atoms share the space.", "Our own script averages the atoms' charges, and gives any maximum of the density on a bond between two like atoms of a non-metal or metalloid to those atoms.", "Electrons between the atoms, as in an electride, count as an atom's unless the density has a maximum there.", "The values leave out spin–orbit coupling.", "The remaining notes are on the crystal's structure and ground state.", "r²SCAN can give a metal moments that are too large, or that the real one lacks, and can choose the wrong order."], "caution": "The crystal's structure or ground state is in some doubt; see the notes after the results.", "structure": {"cell": {"a": 3.274, "c": 6.605}, "sites": [["Ti", "2g", 0, 0, 0.2513], ["Ta", "1c", 0.5, 0.5, 0], ["Nb", "1d", 0.5, 0.5, 0.5]], "relaxed_in": "r²SCAN", "starting_structure": "a calculated one from the Alexandria database"}, "values": {"mean_charges_e": {"Ti": 0.82, "Ta": -0.95, "Nb": -0.68}, "mean_basin_volumes_Å3": {"Ti": 12.2, "Ta": 24.0, "Nb": 22.3}}, "ground_state": {"method": "r²SCAN", "program": "our DFT code", "energy_above_hull_meV_per_atom": 98, "magnetic_order": "antiferromagnetic"}, "notes_on_the_results": {"notes": ["The remaining notes are on the crystal's structure and ground state.", "Another structure of this formula, one from OQMD in space group F-43m, lies 54 meV per atom below the crystal."]}, "run_times": {"this_property": ["Our DFT code, r²SCAN single point with Bader charges (8 atoms, 640 k-points, spin-polarised): 68 s on 4 vCPUs (Intel Xeon)."]}}